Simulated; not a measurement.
{"formula": "CsLiF2", "space_group": "C2/c", "property": "refractive index and optical absorption", "method": {"name": "r²SCAN by independent particles, moved to HSE06's gap, without excitons, local fields, phonons or spin–orbit coupling", "program": "dft", "known_error": "In our tests on 54 crystals with direct gaps over 1.2 eV, it missed the refractive index measured below the gap by 3% on average, while Abbe numbers were about a quarter too high, and absorption near the edge was often only half the measured."}, "notes": ["The onsets rest on HSE06's gap, which is too narrow in such halides, and leave out excitons, which lower a real edge and so take back part of that error. In our tests on five, that gap lay from 1.5 eV under the measured edge of absorption to 0.3 above it.", "The remaining notes are on the crystal's structure and ground state.", "The gap of a halide in r²SCAN is typically 25 to 35% too narrow, by our tests."], "values": {"refractive_index_at_long_wavelengths": 1.49, "electronic_permittivity": 2.21, "refractive_index_at_589_nm": 1.5, "birefringence_at_long_wavelengths": 0.007, "birefringence_at_589_nm": 0.008, "abbe_number": 84, "onset_of_direct_absorption_at_1_per_μm_eV": 8.66, "onset_above_band_gap_eV": 0.1, "onset_of_direct_absorption_at_10_per_μm_eV": 9.27, "direct_absorption_at_589_nm_per_μm": 0, "efficiency_of_an_ideal_solar_cell_0.5_μm_thick_by_direct_absorption_percent": 0.0}, "structure": {"cell": {"a": 5.999, "b": 11.65, "c": 8.116, "beta": 93.58}, "sites": [["Cs", "8f", 0.239, 0.0919, 0.4305], ["Li", "8f", 0.2466, 0.2005, 0.8613], ["F", "4e", 0, 0.3219, 0.25], ["F", "4e", 0, 0.8637, 0.25], ["F", "8f", 0.2264, 0.356, 0.9231]], "relaxed_in": "r²SCAN", "starting_structure": "a measured one from the Crystallography Open Database"}, "ground_state": {"method": "r²SCAN", "program": "dft", "energy_above_hull_meV_per_atom": 0, "magnetic_order": "none"}, "notes_on_the_results": {"notes": ["Every transition is moved up by 1.16 eV, which makes the least direct gap 8.59 eV, as in HSE06. The band gap in HSE06 is 8.56 eV, and without phonons nothing is absorbed between the two.", "The transition across r²SCAN's least direct gap, at Γ, is allowed: its Kane energy 2|p|²/m is 1.74 eV, as a mean over polarisations. Another strong transition lies only 0.10 eV higher, and isn't counted.", "Some polarisation reaches 1 per μm at 8.60 eV, and at 8.72 eV all of them do, a spread of 0.12 eV. The first polarisation lies at 8° from c and the last along b, 90° apart.", "Up to 16 eV, the mean ε₂, smoothed, has peaks of 2.2 at 10.9 eV and 4.7 at 14.8 eV."]}, "run_times": {"this_property": ["HSE06 single point with band energies (16 atoms, 24 k-points, bands at 4 k-points): 22 s on 16 vCPUs (AMD EPYC).", "r²SCAN single point with independent-particle optics, 2 runs (16 atoms, 60 k-points): 13 s (1 k-point for the optics, 42 empty bands) and 6.2 min (65 empty bands) on 4 vCPUs (AMD EPYC).", "Together these used 32 vCPU-minutes."]}}